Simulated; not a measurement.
{"formula": "AgGaTe2", "space_group": "P-4m2", "property": "band gap", "method": {"name": "HSE06, without phonons or spin–orbit coupling, but for the values that name the coupling", "program": "dft", "known_error": "In our tests on 80 compounds of Cu or Ag, HSE06 missed the measured gap by 0.35 eV on average, and was usually too narrow."}, "notes": ["The change that spin–orbit coupling makes to the gap is from HSE06 made self-consistent with it."], "caution": "Some of these results are doubtful; see the notes after them.", "values": {"band_gap_eV": 0.55, "gap_type": "direct", "valence_top_at": "Γ", "conduction_bottom_at": "Γ", "least_direct_gap_eV": 0.55, "band_gap_with_spin_orbit_eV": 0.31, "least_direct_gap_with_spin_orbit_eV": 0.31}, "measured": ["Measured on AgGaTe2 (I-42d): band gap 1.15 eV.", "Measured on AgGaTe2 (chalcopyrite, I-42d): band gap 1.32 eV (298 K, direct).", "Measured on AgGaTe2 (chalcopyrite, I-42d): band gap 1.32 eV (direct).", "Measured on AgGaTe2 (chalcopyrite, I-42d): band gap 1.32 eV (300 K)."], "structure": {"cell": {"a": 4.306, "c": 6.51}, "sites": [["Ag", "1a", 0, 0, 0], ["Ga", "1c", 0.5, 0.5, 0.5], ["Te", "2g", 0, 0.5, 0.262]], "relaxed_in": "r²SCAN+rVV10", "starting_structure": "a calculated one from the Materials Project"}, "ground_state": {"method": "r²SCAN+rVV10", "program": "dft", "energy_above_hull_meV_per_atom": 32, "band_gap_eV": 0.09, "band_gap_with_spin_orbit_eV": 0.0, "magnetic_order": "none"}, "notes_on_the_results": {"notes": ["In so narrow a gap the coupling may have inverted the bands, which this calculation doesn't check.", "The remaining notes are on the crystal's structure and ground state.", "The crystal lies 32 meV per atom above another structure of this formula, a measured one (COD 1509354) in space group I-42d."]}, "run_times": {"this_property": ["HSE06 single point with band energies, 2 runs (4 atoms, 128 k-points): 18 s (bands at 2 k-points) and 18 s (bands at 3 k-points) on 16 vCPUs (AMD EPYC).", "HSE06 single point (4 atoms, 128 k-points): 21 s on 16 vCPUs (AMD EPYC).", "HSE06+SOC single point with band energies, 3 runs (4 atoms, 128 k-points): from 2.2 min (bands at 1 k-point) to 2.7 min (bands at 3 k-points) on 16 vCPUs (AMD EPYC), summing to 7.4 min.", "Together these used 2.2 vCPU-hours."]}}